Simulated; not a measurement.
{"formula": "La2NiO4", "space_group": "I4/mmm", "property": "relaxed structure and formation energy", "method": {"name": "r²SCAN+U (U = 2.4 eV on Ni)", "program": "dft", "known_error": "On oxides and halides with a U in our tests, it missed measured formation enthalpies by 0.03 eV per atom and volumes by 1% on average. Its competing phases and elements may have used one too. Put on one zero, their energies agreed within 0.13 meV per atom in nine of ten, but about one magnetic run in fifty ended in another state."}, "notes": ["A learned potential took the relaxation's first steps, and DFT finished it. No distortion of lower symmetry was looked for, except any that an order of spins or orbitals brings, so the crystal may be unstable against one.", "The hull is built from a list of measured and predicted phases of these elements, in the same method. Most of those were relaxed by a learned potential and then loosely by DFT, which in a few left the potential's cell as it was.", "The energies of the metals with a U, and of O₂, F₂ and Cl₂, each have a shift that is fitted to measured formation enthalpies.", "A label such as O1 counts that element's sites, in the structure's order.", "The formation energy is relative to double hcp La, Ni's fitted energy and O₂'s fitted energy.", "A real form can lie above another if it is made at high pressure or temperature. DFT can also misrank two forms, as r²SCAN puts rutile above anatase, and hcp Co above bcc.", "Its gap is called direct or indirect in the zone of the magnetic cell, which is twice as large as the crystal's primitive cell and folds its bands.", "In our tests on oxides of divalent Mn or Ni, the gap in r²SCAN with a U was mostly too narrow, by up to 1.8 eV.", "r²SCAN+U can choose the wrong magnetic order, or give one to a crystal that really has none."], "values": {"formation_energy_eV_per_atom": -3.03, "energy_above_hull_meV_per_atom": 16, "band_gap_eV": 1.73, "gap_is_direct": false, "least_direct_gap_eV": 2.27, "density_g_per_cm3": 7.04, "volume_Å3_per_atom": 13.5, "magnetic_order": "antiferromagnetic", "kind_of_order_is_decided_in_this_method": true, "net_moment_μB_per_formula_unit": 0.0, "dimensions_of_bonding": 3, "is_polar": false, "nearest_neighbours_Å": {"Ni–O": 1.94, "La–O": 2.33}, "neighbours": {"La": "9 O (1 at 2.33, 4 at 2.59 and 4 at 2.80 Å)", "Ni": "6 O (4 at 1.94 and 2 at 2.22 Å) [NiO₆ octahedron, uneven bonds]", "O1": "2 Ni at 1.94 Å (180° apart) and 4 La at 2.59 Å", "O2": "1 Ni at 2.22 Å and 5 La (1 at 2.33 and 4 at 2.80 Å)"}, "shortest_distances_of_other_pairs_Å": {"La–Ni": 3.23, "La–La": 3.41, "Ni–Ni": 3.89}, "lowest_mixture_of_other_formulas": [{"formula": "La2O3", "space_group": "P-3m1", "share_of_atoms": 0.714, "formation_energy_eV_per_atom": -3.771, "structure_is_from": "the Materials Project"}, {"formula": "NiO", "space_group": "Fm-3m", "share_of_atoms": 0.286, "formation_energy_eV_per_atom": -1.234, "structure_is_from": "the Materials Project"}], "energy_above_that_mixture_meV_per_atom": 16}, "measured": ["Measured at an unlisted temperature, in space group Cmce: a = 5.442 Å, b = 12.490 Å and c = 5.536 Å (Rodriguez-Carvajal et al., Journal of Physics Condensed Matter, 1991; COD 1006044). The relaxed volume is 0.5% larger. The relaxed crystal is more symmetric than the measured one: its cell's shape differs by strains of up to 0.9%, and its atoms are displaced by up to 0.23 Å. The measured crystal has twice as many atoms in its primitive cell.", "The measured optical gap is 4 eV, for charge-transfer excitations, at an unstated temperature, for the crystal whose published structure has space group Cmce (quoted by Homes et al., arXiv:cond-mat/0207003, 2002).", "The measured magnetic order is antiferromagnetic, for the crystal whose published structure has space group Cmce (quoted by Sakurai and Takano, arXiv:2603.17657, 2026).", "The measured ordered moment of its Ni atoms is about 1.7 μB, by neutron diffraction, for the crystal whose published structure has space group Cmce (quoted by Lewandowski et al., arXiv:2607.19217, 2026).", "The measured Néel temperature is about 320 K, in a field of 1 T, by SQUID magnetometry, on a single crystal, for the crystal whose published structure has space group Cmce (Petsch et al., arXiv:2304.02546, 2023).", "A real order can be non-collinear, or repeat over a longer distance than any of the few arrangements that are calculated.", "An ordered moment that is measured by neutrons includes the orbital part, and in an antiferromagnet is lowered by zero-point fluctuations of the spins, while a calculated one is the spin within a sphere.", "Measured: band gap 4.0 eV (K2NiF4 type).", "Measured on La2NiO4 (Fmmm): density 7.02 g/cm³ (powder, 298 K, from literature cell parameters, X-ray density).", "Measured: volume 13.61 Å³/atom (diffraction).", "Measured: volume 13.52 Å³/atom (diffraction)."], "structure": {"cell": {"a": 3.887, "c": 12.508}, "sites": [["La", "4e", 0, 0, 0.3637], ["Ni", "2a", 0, 0, 0], ["O", "4c", 0, 0.5, 0], ["O", "4e", 0, 0, 0.1775]], "relaxed_in": "r²SCAN+U (U = 2.4 eV on Ni)", "before_relaxation": {"source": "a calculated one from the Materials Project", "space_group": "I4/mmm", "cell": {"a": 3.924, "c": 12.52}, "sites": [["La", "4e", 0, 0, 0.3635], ["Ni", "2a", 0, 0, 0], ["O", "4c", 0, 0.5, 0], ["O", "4e", 0, 0, 0.179]]}}, "notes_on_the_results": {"notes": ["Through its 9 O, La shares faces with 5 La and 4 Ni, edges with 4 La, and corners with 8 La and 1 Ni. Through its 6 O, Ni shares faces with 8 La, and corners with 2 La and 4 Ni (Ni–O–Ni 180°).", "Another structure of this formula, a measured one (COD 1006044) in space group Cmce, lies 6 meV per atom below the crystal. That structure has a formation energy of −3.036 eV per atom and 13.7 Å³ per atom, and is listed with 14 atoms in its primitive cell. On its own mesh of k-points, that structure's gap is 2.6 eV in r²SCAN+U (a full calculation may find another magnetic order, and a gap that differs by about 1 eV).", "The relaxed crystal is itself among the listed phases, one from the Materials Project, and the Materials Project or the COD lists a sample in its space group.", "Occupations of the d shells' natural orbitals, out of 1 for each spin, with U = 2.4 eV on Ni: Ni, majority 0.99 × 5 and minority 0.99 × 3, 0.22, 0.15."]}, "run_times": {"relaxation_and_ground_state": ["r²SCAN+U single point, 10 runs: from 7 s (7 atoms, 100 k-points, spin-polarised) to 20 s (14 atoms, 128 k-points, spin-polarised, light settings) on 4 vCPUs (AMD EPYC), summing to 2.2 min.", "r²SCAN+U single point, 2 runs (14 atoms, spin-polarised): 9 s (144 k-points, light settings) and 12 s (200 k-points) on 16 vCPUs (AMD EPYC).", "r²SCAN+U search for the lowest filling of the orbitals (7 atoms, 32 k-points, spin-polarised, light settings): 6 s on 4 vCPUs (AMD EPYC).", "r²SCAN+U relaxation, 2 runs (spin-polarised, 6 steps): 10 s (14 atoms, 48 k-points) and 12 s (7 atoms, 400 k-points) on 16 vCPUs (AMD EPYC).", "r²SCAN+U single point with band energies, 2 runs (14 atoms, 200 k-points, spin-polarised): 9 s (bands at 8 k-points) and 13 s (bands at 63 k-points) on 16 vCPUs (AMD EPYC).", "Together these used 27 vCPU-minutes."]}}